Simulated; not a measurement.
{"formula": "MnFeTe4", "space_group": "P2/m", "property": "orbital make-up of the electronic states", "method": {"name": "r²SCAN+rVV10, with Löwdin's projections of the states", "program": "our DFT code", "known_error": "In our tests on 61 crystals, our DFT code and VASP agreed within 0.05 eV on a centre and 1 point on a share nine times in ten, but another choice of orbitals often changes a share by 10 to 60% of itself, and typically moves a centre by 0.1 eV, or by 0.3 for an early metal's d and 0.7 for a metal's p."}, "notes": ["Our DFT code projects the states on free atoms' orbitals, made orthogonal by Löwdin's method, and our own script averages over energy, so counts and shares are approximate.", "A shell's centre is the mean energy of the middle 80% of its filled states, over all its element's atoms, and its marks are the means around their 10% and 90% points. Its count includes its share of the bonds, so a formally empty shell has one too.", "Energies are from the Fermi level, and states are counted down to −12 eV, or −17 for Te 5s and Te 5p. A shell may have gaps between its marks, so its centre is a mean and needn't be a level. Weight in a distant band can pull a mark far out, and the centre too.", "Densities of states are of both spins, and are converged to about 5%, except beside narrow peaks and in dips. Those at the Fermi level are averaged over about 0.1 eV, so beside a steep edge they take in its tail.", "The rest of the states lies in shells that aren't named, such as most elements' outer s, or in no orbital, as between the atoms. Most metals' empty p shells aren't projected on, so their neighbours' counts and shares take in part of that weight.", "These states are calculated without spin–orbit coupling, which would split Te 5p.", "The remaining notes are on the crystal's structure and ground state.", "r²SCAN+rVV10 can give a metal moments that are too large, or that the real one lacks, and can choose the wrong order."], "values": {"filled_shells": {"Mn 3d": {"electrons_per_atom": 5.5, "centre_eV": -3.44, "lower_mark_eV": -4.7, "upper_mark_eV": -1.7}, "Fe 3d": {"electrons_per_atom": 6.6, "centre_eV": -2.94, "lower_mark_eV": -4.5, "upper_mark_eV": -0.6}, "Te 5s": {"electrons_per_atom": 1.9, "centre_eV": -11.44, "lower_mark_eV": -12.5, "upper_mark_eV": -8.0}, "Te 5p": {"electrons_per_atom": 4.4, "centre_eV": -3.08, "lower_mark_eV": -5.3, "upper_mark_eV": -0.9}}, "states_at_the_fermi_level_per_eV_per_atom": 0.47, "mean_states_per_eV_per_atom_in_ranges_from_the_fermi_level": {"−1.5 to 0 eV": 0.58, "−0.3 to 0 eV": 0.57, "0 to 0.3 eV": 0.4, "0 to 1.5 eV": 0.77}, "shares_at_the_fermi_level_percent": {"Te 5p": 69, "Fe 3d": 16, "Mn 3d": 9, "Te 5s": 2, "the rest": 5}, "states_at_the_fermi_level_per_eV_per_atom_of_its_element": {"Mn 3d": 0.24, "Fe 3d": 0.44, "Te 5s": 0.012, "Te 5p": 0.48}}, "structure": {"cell": {"a": 5.813, "b": 3.948, "c": 6.649, "beta": 89.67}, "sites": [["Mn", "1a", 0, 0, 0], ["Fe", "1f", 0, 0.5, 0.5], ["Te", "2m", 0.2464, 0, 0.342], ["Te", "2n", 0.2582, 0.5, 0.8301]], "relaxed_in": "r²SCAN+rVV10", "starting_structure": "a calculated one from the Alexandria database"}, "ground_state": {"method": "r²SCAN+rVV10", "program": "our DFT code", "energy_above_hull_meV_per_atom": 48, "magnetic_order": "ferromagnetic"}, "notes_on_the_results": {"notes": ["Within 1.5 eV of the Fermi level the density of states, per eV and atom and averaged over about 0.1 eV, is highest (1.36) at the upper end of that range. Within 1.5 eV of the Fermi level it is lowest (0.39) at +0.20 eV."]}, "run_times": {"this_property": ["Our DFT code, r²SCAN+rVV10 single point with density of states (6 atoms, 324 k-points, 2,040-point k-mesh for the density of states, spin-polarised): 84 s on 16 vCPUs (Intel Xeon)."]}}